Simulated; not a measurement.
{"formula": "CoRu4Al5", "space_group": "P4/mmm", "property": "altermagnetism and spin splitting", "method": {"name": "r²SCAN", "program": "dft", "known_error": "Its classing of a given order agreed with a second analysis for all 137 antiferromagnets in our tests, so it is as sure as the calculated order and structure."}, "notes": ["In the calculated order, spins are opposed in half of the Co–Co pairs at 2.96 Å and in all at 4.19 Å. The real crystal's pattern can be another.", "The remaining notes are on the crystal's structure and ground state.", "r²SCAN puts the magnetic metals Cr, Fe and Co too low in energy beside many of their compounds, so one that has been made can seem unstable, most of all where that element is among its competing phases.", "r²SCAN can give a metal moments that are too large, or that the real one lacks, and can choose the wrong order."], "caution": "The crystal's structure or ground state is in some doubt; see the notes after the results.", "values": {"is_altermagnet": false, "largest_spin_moment_within_a_sphere_μB": 0.73}, "structure": {"cell": {"a": 2.961, "c": 14.755}, "sites": [["Co", "1a", 0, 0, 0], ["Ru", "2g", 0, 0, 0.1941], ["Ru", "2g", 0, 0, 0.3984], ["Al", "1d", 0.5, 0.5, 0.5], ["Al", "2h", 0.5, 0.5, 0.0948], ["Al", "2h", 0.5, 0.5, 0.2964]], "relaxed_in": "r²SCAN", "starting_structure": "a calculated one from the Alexandria database"}, "ground_state": {"method": "r²SCAN", "program": "dft", "energy_above_hull_meV_per_atom": 14, "magnetic_order": "antiferromagnetic"}, "notes_on_the_results": {"notes": ["It isn't an altermagnet, since a translation takes one spin's atoms to the other's, which makes the two spins' bands the same at every k-point. None of the orders that were searched is one.", "The remaining notes are on the crystal's structure and ground state.", "In its magnetic order, a distortion strains the crystal by up to 0.3%, which is averaged out in the structure that is given."]}}